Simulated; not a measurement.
{"formula": "CsCeCuS3", "space_group": "Cmcm", "property": "relaxed structure and formation energy", "method": {"name": "r²SCAN+rVV10", "program": "dft", "known_error": "On compounds with a large volume per atom in our tests, it missed measured formation enthalpies by 0.06 eV per atom and volumes by 1.7% on average."}, "notes": ["A learned potential took the relaxation's first steps, and DFT finished it. No distortion of lower symmetry was looked for, except any that an order of spins or orbitals brings, so the crystal may be unstable against one.", "The hull is built from a list of measured and predicted phases of these elements, in the same method. Most of those were relaxed by a learned potential and then loosely by DFT, which in a few left the potential's cell as it was.", "In our tests the cohesive energies of 22 transition metals missed by 0.4 eV per atom on average, and a compound carries its elements' errors in proportion.", "A label such as S1 counts that element's sites, in the structure's order.", "The formation energy is relative to bcc Cs, fcc Ce, fcc Cu and orthorhombic S₈.", "Our list of phases has no other structure of this formula, so none was compared.", "r²SCAN leaves the 4f electron of trivalent Ce at the Fermi level, which can make an insulator a metal. A partly filled 4f shell has several states in r²SCAN, and a calculation can end in one that is up to 0.1 eV per atom above the lowest.", "r²SCAN+rVV10 puts Cu's and Ag's filled d levels too high, so such a compound's gap is typically 0.6 to 1.1 eV too narrow, and can close."], "caution": "Some of these results are doubtful; see the notes after them.", "values": {"formation_energy_eV_per_atom": -1.628, "energy_above_hull_meV_per_atom": 0, "cohesive_energy_eV_per_atom": 4.71, "band_gap_eV": 0.85, "gap_is_direct": true, "least_direct_gap_eV": 0.85, "density_g_per_cm3": 4.55, "volume_Å3_per_atom": 26.33, "magnetic_order": "none", "dimensions_of_bonding": 3, "is_polar": false, "nearest_neighbours_Å": {"Cu–S": 2.29, "Ce–S": 2.71, "Cs–S": 3.48}, "neighbours": {"Cs": "8 S (2 at 3.48, 4 at 3.56 and 2 at 3.76 Å)", "Ce": "6 S (2 at 2.71 and 4 at 2.73 Å) and 4 Cu at 3.33 Å [CeS₆ octahedron, angles 85 to 95°]", "Cu": "4 S (2 at 2.29 and 2 at 2.40 Å) and 4 Ce at 3.33 Å [CuS₄ tetrahedron, angles 107 to 117°]", "S1": "2 Cu at 2.40 Å (114° apart), 2 Ce at 2.71 Å and 2 Cs at 3.48 Å", "S2": "1 Cu at 2.29 Å, 2 Ce at 2.73 Å and 3 Cs (2 at 3.56 and 1 at 3.76 Å)"}, "shortest_distances_of_other_pairs_Å": {"Cs–Cu": 3.95}, "lowest_mixture_of_other_formulas": [{"formula": "CsCeS2", "space_group": "P6_3/mmc", "share_of_atoms": 0.413, "formation_energy_eV_per_atom": -2.132, "structure_is_by_analogy": true}, {"formula": "CsCu3S3", "space_group": "Pm-3n", "share_of_atoms": 0.389, "formation_energy_eV_per_atom": -0.623, "structure_is_from": "Alexandria"}, {"formula": "Ce3S5", "space_group": "Pnma", "share_of_atoms": 0.127, "formation_energy_eV_per_atom": -2.321, "structure_is_by_analogy": true}, {"formula": "CsCe2S6", "space_group": "Amm2", "share_of_atoms": 0.071, "formation_energy_eV_per_atom": -1.72, "structure_is_by_analogy": true}], "energy_above_that_mixture_meV_per_atom": -89}, "structure": {"cell": {"a": 4.023, "b": 15.088, "c": 10.41}, "sites": [["Cs", "4c", 0, 0.2606, 0.25], ["Ce", "4a", 0, 0, 0], ["Cu", "4c", 0, 0.5351, 0.25], ["S", "4c", 0, 0.9488, 0.25], ["S", "8f", 0, 0.3852, 0.5625]], "relaxed_in": "r²SCAN+rVV10", "before_relaxation": {"source": "a calculated one from the Materials Project", "space_group": "Cmcm", "cell": {"a": 4.07, "b": 15.301, "c": 10.472}, "sites": [["Cs", "4c", 0, 0.2598, 0.25], ["Ce", "4a", 0, 0, 0], ["Cu", "4c", 0, 0.5345, 0.25], ["S", "4c", 0, 0.9487, 0.25], ["S", "8f", 0, 0.3871, 0.5619]]}}, "notes_on_the_results": {"notes": ["Through its 6 S, Ce shares edges with 2 Ce and 4 Cu, and corners with 2 Ce (Ce–S–Ce 147°). Through its 4 S, Cu shares edges with 4 Ce, and corners with 2 Cu (Cu–S–Cu 114°). That count leaves out Cs.", "The relaxed crystal is itself among the listed phases, one from the Materials Project, and the Materials Project or the COD lists a sample in its space group.", "No moments survive from a start with parallel spins.", "The band gap is direct, at the zone-boundary point k = (0, 1, 0). Here k is in the reciprocal axes of the conventional cell.", "Its Ce comes out tetravalent, with no moment, which is doubtful in a compound without N, O, F or Cl: in our tests Ce was trivalent in all 30 such compounds that had a gap and a measured structure, though most of their formulas ask for that. So the real crystal, if it exists, may have moments on Ce, and then a narrower gap or none, whatever the method's usual error."]}, "run_times": {"relaxation_and_ground_state": ["r²SCAN+rVV10 single point, 3 runs (12 atoms): from 54 s (120 k-points) to 80 s (160 k-points) on 4 vCPUs (AMD EPYC), summing to 3.5 min.", "r²SCAN+rVV10 relaxation (12 atoms, 81 k-points, 6 steps): 57 s on 16 vCPUs (AMD EPYC).", "r²SCAN+rVV10 single point with band energies (12 atoms, 80 k-points, bands at 99 k-points): 24 s on 16 vCPUs (AMD EPYC).", "r²SCAN+rVV10 single point with band energies (12 atoms, 80 k-points, bands at 4 k-points): 47 s on 4 vCPUs (AMD EPYC).", "Together these used 39 vCPU-minutes."]}}